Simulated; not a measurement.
{"formula": "RbBa2Mn2F11", "space_group": "I4/mmm", "property": "Bader charges", "method": {"name": "r²SCAN+U (U = 1.7 eV on Mn), with Bader's analysis of the density", "program": "our DFT code", "known_error": "In our tests on over 100 crystals, our DFT code's and VASP's mean charges of an element differed by 0.01 e in the median, and by about 0.3 e at most, in perchlorates, where our DFT code's match a calculation with all the electrons."}, "notes": ["Sites are numbered by element in the order of the structure's list, and are given only where an element's atoms differ by 0.05 e or more.", "A Bader charge is not an oxidation state: in a salt it's usually smaller, and in an alloy it also counts how the atoms share the space.", "Our own script averages the atoms' charges, and gives any maximum of the density on a bond between two like atoms of a non-metal or metalloid to those atoms.", "The remaining notes are on the crystal's structure and ground state.", "In our tests on five chlorides and bromides, the gap in r²SCAN with a U was up to 1.5 eV too narrow. We have tested no fluoride, whose gap may be several eV too narrow.", "r²SCAN+U can choose the wrong magnetic order, or give one to a crystal that really has none."], "values": {"mean_charges_e": {"Rb": 0.95, "Ba": 1.74, "Mn": 2.02, "F": -0.77}, "charges_of_unlike_sites_e": {"F1": -0.8, "F2": -0.83, "F3": -0.75}, "mean_basin_volumes_Å3": {"Rb": 29.0, "Ba": 22.4, "Mn": 7.4, "F": 15.1}}, "structure": {"cell": {"a": 5.722, "c": 16.478}, "sites": [["Rb", "2a", 0, 0, 0], ["Ba", "4d", 0, 0.5, 0.25], ["Mn", "4e", 0, 0, 0.3795], ["F", "2b", 0, 0, 0.5], ["F", "4e", 0, 0, 0.2495], ["F", "16m", 0.2298, 0.2298, 0.3683]], "relaxed_in": "r²SCAN+U (U = 1.7 eV on Mn)", "starting_structure": "a calculated one, made by putting other elements into a structure from the Materials Project or the Crystallography Open Database and relaxing it with the learned potential PET-OMat"}, "ground_state": {"method": "r²SCAN+U", "program": "our DFT code", "energy_above_hull_meV_per_atom": 17, "magnetic_order": "antiferromagnetic"}, "notes_on_the_results": {"notes": ["The basins leave out 6% of the cell, where the density is under 0.001 electrons per bohr³."]}, "run_times": {"this_property": ["Our DFT code, r²SCAN+U single point with Bader charges (32 atoms, 100 k-points, spin-polarised): 47 s on 16 vCPUs (Intel Xeon)."]}}